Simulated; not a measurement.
{"formula": "TlI", "space_group": "Pm-3m", "property": "the optical frequencies, with the atoms that move in each", "method": {"name": "lattice dynamics at Γ, starting from the crystal as relaxed in rVV10", "program": "VASP 6.6.1", "run_in": "rVV10", "as_run": ["VASP calculated the vibrations at Γ from displacements in rVV10, for the relaxed crystal."], "in_general": "The harmonic frequencies at the zone centre of the primitive cell are calculated in the ground state's own method and magnetic order, for a metal or an insulator. They leave out the longitudinal shift, anharmonicity and the rest of the zone, so they can't show that a crystal is stable. Against 15 or more crystals' measurements, r²SCAN's and HSE06's highest frequency was typically 2 or 3% off, more if soft. Our DFT code gives the force constants, or VASP the forces on displaced atoms, from which our own scripts take them. The scripts impose the crystal's symmetry and the acoustic sum rule, and find the modes."}, "notes": ["VASP calculated the vibrations at Γ from displacements in rVV10, for the relaxed crystal."], "structure": {"cell": {"a": 4.241}, "sites": [["Tl", "1a", 0, 0, 0], ["I", "1b", 0.5, 0.5, 0.5]], "relaxed_in": "rVV10", "starting_structure": "a calculated one from the Materials Project"}, "values": {"lowest_optical_vibration_at_Γ_in_cm⁻¹": 36, "highest_vibration_at_Γ_without_the_longitudinal_shift_in_cm⁻¹": 36}, "notes_on_the_results": {"notes": ["Optical vibrations at Γ in cm⁻¹: 36 (×3). Its kinetic energy is 62% I and 38% Tl. In a polar crystal these are the transverse frequencies.", "Each element's frequency in cm⁻¹, if one of its atoms moved in every primitive cell, all in step, with the other atoms held, as a root mean square over sites and directions: Tl 22 and I 28. The root mean square of all the frequencies at Γ, with the three acoustic ones as zero, is 25 cm⁻¹."]}, "run_times": {"this_calculation": ["VASP, rVV10 forces in one displaced cell for Γ phonons, 2 runs (2 atoms, 256 k-points): 22 to 23 s each on 16 vCPUs (Intel Xeon)."]}}